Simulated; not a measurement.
{"formula": "LaZn3Si2", "space_group": "C2/m", "property": "relaxed structure and formation energy", "method": {"name": "r²SCAN", "program": "dft", "known_error": "On alloys and other crystals with few anions or none in our tests, it missed measured formation enthalpies by 0.05 eV per atom and volumes by 1.5% on average. Its competing phases and elements may have used any of our builds. Put on one zero, their energies agreed within 0.13 meV per atom in nine of ten, but about one magnetic run in fifty ended in another state."}, "notes": ["A learned potential took the relaxation's first steps, and DFT finished it. No distortion of lower symmetry was looked for, except any that an order of spins or orbitals brings, so the crystal may be unstable against one.", "The hull is built from a list of measured and predicted phases of these elements, in the same method. Most of those were relaxed by a learned potential and then loosely by DFT, which in a few left the potential's cell as it was.", "The states at the Fermi level are averaged over about 0.1 eV.", "A label such as Zn1 counts that element's sites, in the structure's order.", "The formation energy is relative to double hcp La, hcp Zn and diamond Si.", "Our list of phases has no other structure of this formula, so none was compared."], "structure": {"cell": {"a": 15.64, "b": 4.187, "c": 7.388, "beta": 113.79}, "sites": [["La", "4i", 0.1501, 0, 0.0771], ["Zn", "4i", 0.0355, 0, 0.3713], ["Zn", "4i", 0.3249, 0, 0.5615], ["Zn", "4i", 0.3749, 0, 0.2559], ["Si", "4i", 0.192, 0, 0.6674], ["Si", "4i", 0.4878, 0, 0.8312]], "relaxed_in": "r²SCAN", "before_relaxation": {"source": "a calculated one from the Alexandria database", "space_group": "C2/m", "cell": {"a": 15.827, "b": 4.151, "c": 7.592, "beta": 116.54}, "sites": [["La", "4i", 0.1483, 0, 0.0661], ["Zn", "4i", 0.0397, 0, 0.3758], ["Zn", "4i", 0.3166, 0, 0.5543], ["Zn", "4i", 0.3947, 0, 0.2975], ["Si", "4i", 0.1957, 0, 0.6863], ["Si", "4i", 0.4845, 0, 0.8324]]}}, "values": {"formation_energy_eV_per_atom": -0.321, "energy_above_hull_meV_per_atom": 116, "cohesive_energy_eV_per_atom": 3.27, "band_gap_eV": 0.0, "states_at_fermi_level_per_eV_per_atom": 0.31, "unenhanced_sommerfeld_coefficient_mJ_per_K2_per_mol_of_atoms": 0.72, "density_g_per_cm3": 5.87, "volume_Å3_per_atom": 18.45, "magnetic_order": "none", "dimensions_of_bonding": 3, "is_polar": false, "nearest_neighbours_Å": {"Si–Si": 2.37, "Zn–Si": 2.48, "La–Zn": 3.13}, "neighbours": {"La": "8 Zn at 3.13 to 3.52 Å and 7 Si at 3.21 to 3.35 Å", "Zn1": "3 Si (2 at 2.51 and 1 at 2.54 Å), 7 Zn (1 at 2.56 and 6 at 2.92 to 3.29 Å) and 2 La at 3.33 and 3.41 Å", "Zn2": "4 Si (1 at 2.50, 1 at 2.52 and 2 at 2.64 Å), 5 Zn (1 at 2.67, 2 at 2.92 and 2 at 3.00 Å) and 3 La (2 at 3.29 and 1 at 3.52 Å)", "Zn3": "3 Si (1 at 2.48 and 2 at 2.51 Å), 3 Zn (1 at 2.67 and 2 at 3.11 Å) and 3 La (2 at 3.13 and 1 at 3.22 Å)", "Si1": "6 Zn at 2.50 to 2.64 Å and 3 La (2 at 3.21 and 1 at 3.35 Å)", "Si2": "1 Si at 2.37 Å, 4 Zn (1 at 2.48, 2 at 2.51 and 1 at 2.52 Å) and 4 La (2 at 3.23 and 2 at 3.27 Å)"}, "lowest_mixture_of_other_formulas": [{"formula": "La2Zn6Si3", "space_group": "P-62m", "share_of_atoms": 0.917, "formation_energy_eV_per_atom": -0.476, "structure_is_by_analogy": true}, {"formula": "Si", "share_of_atoms": 0.083}], "energy_above_that_mixture_meV_per_atom": 116}, "notes_on_the_results": {"notes": ["No lower state came from starting with parallel or opposed spins."]}, "run_times": {"relaxation_and_ground_state": ["The learned potential PET-MAD, first guess at the structure, which DFT may not use (12 atoms): 14 s on 4 vCPUs (AMD EPYC).", "r²SCAN single point, 4 runs (12 atoms): from 19 s (160 k-points, light settings) to 30 s (48 k-points, spin-polarised) on 4 vCPUs (Intel Xeon), summing to 95 s.", "r²SCAN single point, 10 runs: from 7 s (12 atoms, 160 k-points, spin-polarised, light settings) to 34 s (24 atoms, 120 k-points, spin-polarised, light settings) on 16 vCPUs, summing to 2.4 min.", "r²SCAN relaxation, 2 runs (12 atoms): 16 s (200 k-points, 11 steps) and 36 s (432 k-points, 5 steps) on 16 vCPUs.", "r²SCAN single point with band energies (12 atoms, 192 k-points, bands at 282 k-points): 12 s on 16 vCPUs (Intel Xeon).", "Together these used 62 vCPU-minutes."]}}